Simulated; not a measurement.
{"formula": "Sm(SO4)(OH)", "space_group": "P2_1/c", "property": "refractive index and optical absorption", "method": {"name": "r²SCAN by independent particles, moved to HSE06's gap, without excitons, local fields, phonons or spin–orbit coupling", "program": "our DFT code"}, "notes": ["The 4f electrons of Sm are held in the core, so every transition from or to them is missing, and the real crystal can absorb light below these onsets.", "The onsets share the error of HSE06's gap. In our tests on 19 crystals other than halides to which it gave over 6 eV, HSE06 missed the measured gap, mostly an edge of absorption, by 0.65 eV on average, and was usually too narrow.", "Coordinates of k are in the reciprocal axes of the conventional cell.", "The remaining notes are on the crystal's structure and ground state.", "Sm is calculated as trivalent, with its 4f electrons held in the core, so their moment and levels are left out. Its PAW file is pslibrary's, regenerated with an added f projector that was set by agreement with VASP.", "Sm's empty 4f level may really lie below the conduction band, and narrow the gap.", "The gap in r²SCAN is usually too narrow, unless a real 4f level lies inside it."], "structure": {"cell": {"a": 4.442, "b": 12.347, "c": 6.966, "beta": 111.25}, "sites": [["Sm", "4e", 0.165, 0.0629, 0.302], ["H", "4e", 0.2113, 0.6542, 0.9774], ["S", "4e", 0.4087, 0.1466, 0.8891], ["O", "4e", 0.1978, 0.0686, 0.9498], ["O", "4e", 0.2318, 0.2483, 0.8228], ["O", "4e", 0.2357, 0.5837, 0.0429], ["O", "4e", 0.295, 0.6655, 0.4344], ["O", "4e", 0.4757, 0.0978, 0.7152]], "relaxed_in": "r²SCAN", "starting_structure": "a measured one from the Crystallography Open Database"}, "values": {"refractive_index_at_long_wavelengths": 1.73, "electronic_permittivity": 2.99, "refractive_index_at_589_nm": 1.75, "refractive_index_at_589_nm_by_polarisation": {"at 23° from c": 1.73, "at 44° from a": 1.75, "along b": 1.75}, "birefringence_at_long_wavelengths": 0.017, "birefringence_at_589_nm": 0.017, "abbe_number": 70, "onset_of_direct_absorption_at_1_per_μm_eV": 7.8, "onset_above_band_gap_eV": 0.28, "onset_of_direct_absorption_at_10_per_μm_eV": 7.98, "direct_absorption_at_589_nm_per_μm": 0, "efficiency_of_an_ideal_solar_cell_0.5_μm_thick_by_direct_absorption_percent": 0.0}, "ground_state": {"method": "r²SCAN", "program": "our DFT code", "energy_above_hull_meV_per_atom": 0, "magnetic_order_without_4f_moments": "none"}, "notes_on_the_results": {"notes": ["Every transition is moved up by 1.21 eV, which makes the least direct gap 7.77 eV, as in HSE06. The band gap in HSE06 is 7.52 eV, and without phonons nothing is absorbed between the two.", "The transition across r²SCAN's least direct gap, at a point near k = (0, 0.15, 0), is forbidden or nearly so: its Kane energy 2|p|²/m is under 0.01 eV. The first transition at that point whose mean Kane energy is 1 eV or more lies 1.07 eV higher.", "Some polarisation reaches 1 per μm at 7.78 eV, and at 7.90 eV all of them do, a spread of 0.12 eV. The first polarisation lies along b and the last at 5° from c, 90° apart.", "Up to 15 eV, the mean ε₂, smoothed, has peaks of 3.9 at 9.6 eV, 4.0 at 10.7 eV and 4.0 at 11.8 eV."], "on_the_method": {"known_error": "We have no test with 4f electrons held in the core, and in our tests on 54 other crystals with direct gaps over 1.2 eV, it missed the refractive index measured below the gap by 3% on average."}}, "run_times": {"this_property": ["Our DFT code, HSE06 single point with band energies (32 atoms, 18 k-points, bands at 8 k-points): 3.4 min on 16 vCPUs (AMD EPYC).", "Our DFT code, r²SCAN single point with independent-particle optics, 2 runs (32 atoms, 48 k-points): 18 s (1 k-point for the optics, 84 empty bands) and 3.0 min (114 empty bands) on 16 vCPUs (AMD EPYC).", "Together these used 1.8 vCPU-hours."]}}